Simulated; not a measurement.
{"formula": "Na3Fe(NH3)(CN)5·7H2O", "space_group": "P-1", "property": "band gap", "method": {"name": "HSE06, without phonons or spin–orbit coupling, but for the values that name the coupling", "program": "dft", "known_error": "In our tests on eight compounds of Cr, Fe, Co or Ni without moments, HSE06's gap was always wider than the measured one, by 0.5 to 2.3 eV, about as much as it lay above plain r²SCAN's."}, "notes": ["If this gap lies between the filled and the empty d levels of Fe, HSE06 may overstate it, since in pyrite it sets such levels over 1 eV farther apart than GW does (Zhang and Jiang, 2021, Front. Chem. 9, 747972).", "Coordinates of k are in the reciprocal axes of the conventional cell."], "caution": "The crystal's structure or ground state is in some doubt; see the notes after the results.", "values": {"band_gap_eV": 5.51, "gap_type": "indirect", "valence_top_at": "zone-boundary point k = (0.5, −0.5, 0)", "conduction_bottom_at": "Γ", "least_direct_gap_eV": 5.56, "least_direct_gap_at": "Γ", "band_gap_with_spin_orbit_eV": 5.5}, "structure": {"cell": {"a": 8.135, "b": 9.379, "c": 11.165, "alpha": 92.97, "beta": 102.44, "gamma": 114.12}, "sites": [["Na", "2i", 0.0052, 0.0781, 0.2612], ["Na", "2i", 0.0366, 0.3348, 0.9525], ["Na", "2i", 0.3659, 0.1273, 0.6504], ["Fe", "2i", 0.3476, 0.6215, 0.6555], ["C", "2i", 0.1355, 0.4938, 0.7056], ["C", "2i", 0.2304, 0.7537, 0.6028], ["C", "2i", 0.4428, 0.2481, 0.397], ["C", "2i", 0.4465, 0.7381, 0.8095], ["C", "2i", 0.4659, 0.4933, 0.7078], ["O", "2i", 0.0844, 0.1462, 0.6433], ["O", "2i", 0.0808, 0.3161, 0.1735], ["O", "2i", 0.1323, 0.9468, 0.1342], ["O", "2i", 0.2219, 0.6242, 0.0406], ["O", "2i", 0.3111, 0.3431, 0.9359], ["O", "2i", 0.3206, 0.0238, 0.84], ["O", "2i", 0.3357, 0.8698, 0.3312], ["N", "2i", 0.0036, 0.4174, 0.7395], ["N", "2i", 0.1567, 0.8362, 0.5761], ["N", "2i", 0.238, 0.4844, 0.4823], ["N", "2i", 0.3119, 0.1676, 0.4296], ["N", "2i", 0.4556, 0.5835, 0.2561], ["N", "2i", 0.4923, 0.1889, 0.0892], ["H", "2i", 0.0038, 0.1409, 0.5626], ["H", "2i", 0.0245, 0.383, 0.198], ["H", "2i", 0.2158, 1.0191, 0.092], ["H", "2i", 0.0931, 0.2376, 0.6932], ["H", "2i", 0.0971, 0.4407, 0.4536], ["H", "2i", 0.2134, 0.3863, 0.2025], ["H", "2i", 0.2294, 0.7668, 0.3214], ["H", "2i", 0.2188, 0.9299, 0.202], ["H", "2i", 0.2675, 0.3888, 0.4802], ["H", "2i", 0.2896, 0.5461, 0.4163], ["H", "2i", 0.3217, 0.9389, 0.3921], ["H", "2i", 0.306, 0.6818, 0.9919], ["H", "2i", 0.3037, 0.6231, 0.1182], ["H", "2i", 0.3697, 0.9452, 0.8474], ["H", "2i", 0.3744, 0.0871, 0.9225], ["H", "2i", 0.3825, 0.3045, -0.0042], ["H", "2i", 0.3909, 0.391, 0.8825]], "relaxed_in": "r²SCAN+rVV10", "starting_structure": "a measured one from the Crystallography Open Database"}, "ground_state": {"method": "r²SCAN+rVV10", "program": "dft", "energy_above_hull_meV_per_atom": 111, "band_gap_eV": 3.87, "magnetic_order": "none"}, "notes_on_the_results": {"notes": ["The gap with spin–orbit coupling is HSE06's, less the 0.01 eV that the coupling takes from the gap in r²SCAN on this structure.", "The remaining notes are on the crystal's structure and ground state.", "Its volume ends 6% smaller than in the measured structure from which it began."]}, "run_times": {"this_property": ["HSE06 single point with band energies (78 atoms, 12 k-points, bands at 6 k-points): 40 s on 32 vCPUs (AMD EPYC).", "r²SCAN single point, 2 runs (78 atoms): 13 s (18 k-points) and 39 s (60 k-points) on 16 vCPUs (AMD EPYC).", "r²SCAN single point with band energies, 2 runs (78 atoms, 18 k-points): 17 s (bands at 7 k-points) and 38 s (bands at 65 k-points) on 16 vCPUs (AMD EPYC).", "r²SCAN+SOC single point with band energies (78 atoms, 18 k-points, with a search for the band edges over many further k-points): 42 s on 16 vCPUs (AMD EPYC).", "Together these used 61 vCPU-minutes.", "Of these, the runs added for a study of the band edges with spin–orbit coupling (methods run: r²SCAN, r²SCAN+SOC) used 40 vCPU-minutes.", "A calculation may also rest on runs that weren't added for it."]}}